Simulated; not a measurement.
{"formula": "SrRhAl4Si2", "space_group": "P4/mmm", "property": "plasma frequency and Fermi velocity", "method": {"name": "r²SCAN", "program": "The DFT code and BoltzTraP2 26.3.1", "known_error": "In our tests on 28 metals, its plasma frequencies missed the measured ones by 13% in the median and were mostly too high, most of all in the magnets Fe and FeSn, at 1.7 and 2.6 times the measured."}, "notes": ["BoltzTraP2 interpolated the bands from 354 irreducible k-points. The sums over the Fermi surface are at 300 K, without spin–orbit coupling. The plasma frequency is Drude's, unscreened. All electrons are taken to have one mean free path λ, which isn't calculated. Correlations that make electrons heavier are left out."], "values": {"plasma_frequency_eV": 3.49, "rms_fermi_velocity_1e5_m_per_s": 6.49, "resistivity_times_mean_free_path_1e-16_ohm_m2": 28.1, "lowest_plasma_frequency_eV": 2.82, "highest_plasma_frequency_eV": 3.78, "resistivity_times_mean_free_path_along_best_axis_1e-16_ohm_m2": 24.2, "resistivity_times_mean_free_path_along_worst_axis_1e-16_ohm_m2": 41.5}, "structure": {"cell": {"a": 4.199, "c": 8.328}, "sites": [["Sr", "1a", 0, 0, 0], ["Rh", "1b", 0, 0, 0.5], ["Al", "4i", 0, 0.5, 0.334], ["Si", "2h", 0.5, 0.5, 0.1442]], "relaxed_in": "r²SCAN", "starting_structure": "a calculated one, made by putting other elements into a structure from the Materials Project or the Crystallography Open Database and relaxing it with the learned potential PET-OMat"}, "ground_state": {"method": "r²SCAN", "program": "dft", "energy_above_hull_meV_per_atom": 0, "magnetic_order": "none"}, "notes_on_the_results": {"notes": ["The plasma frequency is 3.78 eV in the ab plane and 2.82 along c, with a root mean square of 3.49. On their own k-mesh, these sums have 0.20 states per eV and atom at the Fermi level.", "The resistivity times λ is 24.2 × 10⁻¹⁶ Ω m² in the ab plane and 41.5 along c, with a harmonic mean of 28.1."]}, "run_times": {"this_property": ["r²SCAN single point with band energies, 2 runs (8 atoms, 294 k-points): 12 s (bands at 147 k-points) and 13 s (bands at 60 k-points) on 4 vCPUs (AMD EPYC).", "r²SCAN single point with band energies, 3 runs (8 atoms, 294 k-points): from 10 s to 13 s (both of those: bands at 320 k-points) on 16 vCPUs (AMD EPYC), summing to 34 s.", "BoltzTraP2, band interpolation and Boltzmann transport, 3 runs (8 atoms, 5 bands): from 6 s (60 irreducible k-points) to 8 s (354 irreducible k-points) on 4 vCPUs (AMD EPYC), summing to 21 s.", "Together these used 12 vCPU-minutes."]}}